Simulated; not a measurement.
{"fragment": "Rh(C2H4)2(acac)", "formula": "RhC9H15O2", "covered_by": "Al*, 10 in the cell, or 5.6 a nm²", "abbreviations": {"acac": "acetylacetonate, C5H7O2"}, "face": "Rh(211)", "about": "Part of a network of reactions for the thermal atomic layer deposition of Rh on itself. The slab was cut from the crystal at rev-vdW-DF2's lattice (a = 3.811 Å), and is 8.4 Å thick, with its lowest 50% of atoms held. It has (111) terraces three atoms wide, between (100) steps. In rev-vdW-DF2's tests of this slab with Cl, CO and an adatom, a finer k-mesh than the energies' moved an energy of adsorption by up to 0.02 eV (1.3%), a wider cell (where the site was the same) by 0.006 eV (0.4%), and more held layers by 0.03 eV (1.7%), where the percentages are of those energies' mean size. The clean slab has no moment in rev-vdW-DF2, but r²SCAN+rVV10 has a magnetic state that is 2 meV an atom lower, which isn't used.", "method": "Plane-wave PAW DFT in our DFT code. rev-vdW-DF2 made the structures and vibrations, from starts that learned potentials proposed, and r²SCAN+rVV10, optB88-vdW and RPBE are single points on those structures. optB88-vdW is close kin to rev-vdW-DF2, so their agreement shows little. RPBE has no dispersion, so it binds large fragments too weakly, to the slab and to each other. A star marks what is adsorbed. Energies are electronic, with no zero-point energy unless they say so. PET-MAD ran with D3 dispersion. The slab is Rh120, with its lowest 60 atoms held, in a cell of 1.78 nm² by 27.5 Å, with a dipole correction. Its k-mesh is 2×2 shifted for structures and 2×2 shifted for energies, which are extrapolated from a Gaussian smearing of 0.2 eV. Each energy had a search for lower electronic states. rev-vdW-DF2's also tested for a magnet, and the other methods have spin only where it found one. In a bond or a structure the slab's atoms are marked (s) and the layer's (l), and z is from the slab's highest atom under the layer alone. Atoms count as bonded within 1.22 times the sum of their covalent radii plus 0.1 Å, and hollows of different stacking aren't told apart. Wavenumbers are with the slab held still, so by the reduced mass the stretch of a bond to one of its atoms is too low, by up to about half where that atom is much the lighter. The layer is held still too, so the stretch of a heavy atom's bond to one of its light atoms can be several times too low. The layer serves as the surface. Its atoms stay near their places in the lowest arrangement found in which all touch the slab, and none of the slab's moves by over about 1.8 Å. Each energy is taken against that layer alone. Whatever the equation names is added to the whole layer. Whether such a layer would form, or last at a process's temperature, isn't tested here.", "the_layer_alone_in_rev-vdW-DF2": {"copies_by_their_bonds": {"Al to 5 Rh": 10}, "contacts_of_bonding_length_between_copies": {"Al–Al": 10}}, "known_errors": ["Against 9 binding energies of H, O and small molecules on Ru, Rh and Ir, derived from measurements, the mean absolute error was 0.33 eV (29% of the mean size) in rev-vdW-DF2, 0.49 (43%) in r²SCAN+rVV10, 0.33 (29%) in optB88-vdW and 0.29 (25%) in RPBE. In rev-vdW-DF2, all of them were too strong. RPBE's error is mostly that of NH₃ and two alkanes, which it binds too weakly or not at all. In rev-vdW-DF2, 7 differences between them of over 0.2 eV (0.61 on average) were 25% off, and 100% had the right sign. So rev-vdW-DF2 missed our pass mark (0.2 eV and 25%, with differences under 50% off and 85% right in sign). Trends between faces are barely tested. No measured case had a halogen, a precursor or a large ligand, or was on Mo or a compound.", "In all 26 whole reactions that were checked against tabulated enthalpies (of metal halides, carbonyls and RuO₄), all four methods put the way from the gaseous precursor to the film too far uphill, by a mean 1.6 to 1.9 eV a molecule (47% to 57% of the mean size). Their spread doesn't show this error, and how it's shared among the steps is unknown.", "That check is of clean faces. Among spectators only two values were checked, water's binding among O on Ru and CO's barrier to burning among O on Rh (with 0.44 of a layer, against the measured 0.5), and the mean absolute error was 0.18 eV (20% of the mean size) in rev-vdW-DF2, 0.33 (37%) in r²SCAN+rVV10, 0.18 (21%) in optB88-vdW and 0.27 (30%) in RPBE. These are too few for a pass.", "A lower arrangement may exist. A fragment that is no step's reactant has seldom had such a start.", "Of 161 random states and tops on covered faces, a search twice as long from another seed found one lower by over 0.1 eV for 29 (18%), by 1.12 eV at most, and only a higher one for 25. It found one for 1 of the 2 that had none.", "In 14 random cases with no spin in the narrower cells, VASP's r²SCAN+rVV10 gave the saddles' heights over their two ends within 0.008 eV of this program's on average (1.0% of their mean size), and 0.04 eV at worst."], "search": "The learned potential PET-MAD relaxed 112 starts, and then 96 changes to the lowest. The starts brought the free molecule down onto the layer, and as that could bond its centre to the surface, 72 more were docked. Another learned potential relaxed the lowest again, with more starts. DFT relaxed 4 of the proposed structures.", "reaction": "Rh(C2H4)2(acac)(g) → Rh(C2H4)2(acac)*", "its_energy_eV": {"covered": {"rev-vdW-DF2": -2.71, "r²SCAN+rVV10": -3.13, "optB88-vdW": -2.9, "RPBE": -0.65, "range": "2.48 eV, 106% of their mean size (0.42 eV without RPBE)", "signs": "agree"}, "clean": {"rev-vdW-DF2": -2.76, "r²SCAN+rVV10": -3.37, "optB88-vdW": -2.76, "RPBE": -0.04}}, "rise_from_the_clean_face_eV": {"rev-vdW-DF2": 0.05, "r²SCAN+rVV10": 0.25, "optB88-vdW": -0.13, "RPBE": -0.61, "range": "0.86 eV, 331% of their mean size (0.38 eV without RPBE)", "signs": "differ"}, "in_rev-vdW-DF2": {"bonded": "Rh to 1 Al and 2 Rh; O to 1 Al (×2)", "bonded_on_the_clean_face": "Rh to 2 Rh; C to 1 Rh (×3); H to 1 Rh; O to 1 Rh (×2)", "bonds_to_the_slab_Å": {"Rh1–Al(l)": [2.7], "Rh1–Rh(s)": [2.76, 3.12], "O19–Al(l)": [1.81], "O27–Al(l)": [1.83]}, "own_bonds_Å": {"Rh1–C2": 2.15, "Rh1–C5": 2.14, "C2–C5": 1.41, "Rh1–C8": 2.12, "Rh1–C11": 2.1, "C8–C11": 1.41, "C14–C18": 1.49, "C18–O19": 1.29, "C18–C20": 1.41, "C20–C22": 1.39, "C22–C23": 1.48, "Rh1–O27": 2.25, "C22–O27": 1.33}, "bader_charge_e": -0.89, "bader_charges_e": {"Rh1": 0.32, "C2": -0.08, "C5": -0.09, "C8": -0.1, "C11": -0.09, "C14": 0.0, "C18": 0.74, "O19": -1.35, "C20": -0.01, "C22": 0.64, "C23": -0.0, "O27": -1.34}, "work_function_eV": {"the_layer_alone": 4.77, "with_it": 4.01}, "structure_Å": "Rh1 0.00 0.00 2.61; C2 0.05 1.35 4.28; H3 -0.93 1.77 4.51; H4 0.82 2.09 4.06; C5 0.41 0.05 4.71; H6 1.45 -0.22 4.86; H7 -0.31 -0.56 5.27; C8 -1.49 -1.48 2.93; H9 -1.25 -2.04 3.84; H10 -1.63 -2.10 2.03; C11 -2.06 -0.19 2.99; H12 -2.63 0.20 2.14; H13 -2.31 0.25 3.96; C14 4.65 -2.78 3.50; H15 4.07 -3.62 3.91; H16 5.19 -3.17 2.61; H17 5.38 -2.42 4.23; C18 3.74 -1.70 3.02; O19 2.74 -2.09 2.29; C20 4.00 -0.35 3.31; H21 4.91 -0.15 3.89; C22 3.27 0.76 2.91; C23 3.77 2.14 3.14; H24 2.96 2.81 3.49; H25 4.61 2.17 3.84; H26 4.10 2.55 2.16; O27 2.13 0.66 2.25; Rh(s) -0.28 -1.04 0.06; Rh(s) -0.80 1.59 0.05; Al(l) 1.55 0.75 0.52; Al(l) 1.95 -1.99 0.67"}, "notes": ["Rh(C2H4)2(acac)* is bound differently on the clean face (Rh to 2 Rh; C to 1 Rh (×3); H to 1 Rh; O to 1 Rh (×2)), so the two faces' values are of unlike states."], "doubts": ["Some of these results are doubtful; see the notes after them."], "notes_on_the_results": {"doubts": ["On PET-MAD 17 of 112 starts of Rh(C2H4)2(acac)* broke up, so it may split as it lands. Its state is only the lowest that stayed whole."]}, "run_times": ["a search for a fragment's layers with the learned potential PET-MAD (160 atoms): 5,094 s on 16 vCPUs (Intel Xeon).", "anneals by molecular dynamics, and relaxations with a learned potential, and not DFT (130 atoms): 38 s on one shared H100.", "relaxations with a learned potential, and not DFT, 2 runs (130 to 157 atoms): 1 to 55 s each on one shared H100.", "rev-vdW-DF2 relaxation of a slab in our DFT code, 7 runs (130 to 157 atoms): 169 to 3,385 s each on 16 vCPUs (AMD EPYC, Intel Xeon).", "rev-vdW-DF2 single point on a slab in our DFT code, with a search for lower electronic states, 5 runs (130 to 157 atoms): 129 to 1,963 s each on 16 vCPUs (AMD EPYC, Intel Xeon).", "a search for a fragment's poses with the learned potential PET-MAD (157 atoms): 3,822 s on 16 vCPUs (AMD EPYC).", "r²SCAN+rVV10 single point on a slab in our DFT code, with a search for lower electronic states, 2 runs (130 to 157 atoms): 261 to 450 s each on 16 vCPUs (AMD EPYC).", "optB88-vdW single point on a slab in our DFT code, with a search for lower electronic states, 2 runs (130 to 157 atoms): 153 to 231 s each on 16 vCPUs (AMD EPYC, Intel Xeon).", "RPBE single point on a slab in our DFT code, with a search for lower electronic states, 2 runs (130 to 157 atoms): 273 to 356 s each on 16 vCPUs (Intel Xeon).", "rev-vdW-DF2 force constants of an adsorbate by finite differences in our DFT code, 5 runs (157 atoms): 1,914 to 4,626 s each on 16 vCPUs (AMD EPYC, Intel Xeon)."]}